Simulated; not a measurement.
{"formula": "La6FeAl2", "space_group": "P-62m", "property": "Bader charges", "method": {"name": "r²SCAN, with Bader's analysis of the density", "program": "our DFT code", "known_error": "In our tests on over 100 crystals, our DFT code's and VASP's mean charges of an element differed by 0.01 e in the median, and by about 0.3 e at most, in perchlorates, where our DFT code's match a calculation with all the electrons."}, "notes": ["Sites are numbered by element in the order of the structure's list, and are given only where an element's atoms differ by 0.05 e or more.", "A Bader charge is not an oxidation state: in a salt it's usually smaller, and in an alloy it also counts how the atoms share the space.", "Our own script averages the atoms' charges, and gives any maximum of the density on a bond between two like atoms of a non-metal or metalloid to those atoms.", "Electrons between the atoms, as in an electride, count as an atom's unless the density has a maximum there.", "The remaining notes are on the crystal's structure and ground state.", "r²SCAN puts the magnetic metals Cr, Fe and Co too low in energy beside many of their compounds, so one that has been made can seem unstable, most of all where that element is among its competing phases.", "r²SCAN can give a metal moments that are too large, or that the real one lacks, and can choose the wrong order."], "caution": "The crystal's structure or ground state is in some doubt; see the notes after the results.", "values": {"mean_charges_e": {"La": 0.82, "Fe": -1.59, "Al": -1.65}, "charges_of_unlike_sites_e": {"La1": 1.02, "La2": 0.61}, "mean_basin_volumes_Å3": {"La": 28.8, "Fe": 29.4, "Al": 36.3}}, "structure": {"cell": {"a": 8.27, "c": 4.639}, "sites": [["La", "3f", 0.419, 0, 0], ["La", "3g", 0.7674, 0, 0.5], ["Fe", "1a", 0, 0, 0], ["Al", "2d", "1/3", "2/3", 0.5]], "relaxed_in": "r²SCAN", "starting_structure": "a calculated one from the Alexandria database"}, "ground_state": {"method": "r²SCAN", "program": "our DFT code", "energy_above_hull_meV_per_atom": 94, "magnetic_order": "antiferromagnetic"}, "notes_on_the_results": {"notes": ["The remaining notes are on the crystal's structure and ground state.", "The crystal's relaxation moved far from the starting structure.", "In its magnetic order, a distortion shifts atoms by up to 0.03 Å, which is averaged out in the structure that is given."]}, "run_times": {"this_property": ["Our DFT code, r²SCAN single point with Bader charges (18 atoms, 180 k-points, spin-polarised): 2.3 min on 16 vCPUs (AMD EPYC)."]}}